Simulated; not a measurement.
{"formula": "In2SiF8", "space_group": "C2/m", "property": "phonon spectrum", "method": {"name": "harmonic phonons by finite displacements in r²SCAN+rVV10", "program": "Our DFT code for the forces and phonopy 4.13 for the interpolation, with our own scripts for the force constants and sums", "known_error": "In our tests of r²SCAN, 11 of 136 crystals with a measured structure had an imaginary mode, and in 7 crystals whose lowest mode was at 20i to 73i cm⁻¹, VASP's lay within 9 cm⁻¹ of it."}, "notes": ["The force constants are from frozen waves at 6 distinct wavevectors, on a superlattice that is at least 9 Å across.", "The LO–TO splitting is from Born charges and ε∞ found by perturbation theory in our DFT code with r²SCAN.", "The optical frequencies at Γ are without the shift of the longitudinal modes.", "The zone's boundary is listed only where a wave doubles the cell.", "The dispersion's lines are in the reciprocal axes of the conventional cell, and run from Γ up to the wave that doubles the primitive cell. A point with * is interpolated, which is least sure for the lowest branches, and can make a real mode imaginary. At ζ = 0 the longitudinal modes have their shift for that direction. On a superlattice under 10 Å across, a low mode with * can be off by half or more, as one was in our test of HfVGe.", "A negative frequency is an imaginary one.", "Wavevectors q are in the reciprocal axes of the conventional cell.", "The remaining notes are on the crystal's structure and ground state.", "The gap of a halide in r²SCAN+rVV10 is typically 25 to 35% too narrow, by our tests."], "caution": "Some of these results are doubtful; see the notes after them.", "structure": {"cell": {"a": 10.659, "b": 4.746, "c": 6.274, "beta": 94.14}, "sites": [["In", "4i", 0.1226, 0, 0.48], ["Si", "2a", 0, 0, 0], ["F", "4i", 0.1287, 0, 0.848], ["F", "4i", 0.3122, 0, 0.4648], ["F", "8j", 0.0715, 0.2428, 0.1621]], "relaxed_in": "r²SCAN+rVV10", "starting_structure": "a calculated one from the Alexandria database"}, "values": {"has_imaginary_modes": true, "most_imaginary_frequency_cm-1": -115, "most_imaginary_at": "q = (1, 0, 0)", "highest_frequency_cm-1": 867, "optical_frequencies_at_gamma_cm-1": [-104, -65, -33, 72, 83, 85, 155, 164, 187, 196, 199, 212, 232, 259, 260, 326, 362, 393, 421, 442, 449, 465, 468, 487, 509, 512, 613, 674, 717, 795], "highest_longitudinal_frequency_at_gamma_cm-1": 866, "frequencies_at_zone_boundary_cm-1": {"q = (1, 0, 0)": [-115, -56, 27, 27, 63, 69, 71, 83, 150, 154, 166, 179, 185, 196, 206, 212, 250, 264, 326, 361, 398, 417, 443, 454, 472, 487, 510, 516, 523, 632, 674, 718, 800], "q = (1, 0, 1/2)": [-115, -59, -14, 53, 58, 70, 80, 132, 136, 163, 165, 180, 189, 196, 216, 225, 255, 266, 338, 357, 384, 409, 441, 455, 468, 485, 493, 506, 541, 657, 674, 720, 818], "q = (0, 0, 1/2)": [-104, -57, -44, 3, 33, 61, 62, 79, 128, 163, 166, 171, 213, 228, 228, 247, 258, 270, 338, 358, 379, 421, 441, 452, 465, 471, 485, 508, 535, 654, 675, 719, 867], "q = (1/2, 1/2, 0)": [-22, 31, 52, 63, 69, 82, 90, 146, 169, 175, 180, 181, 198, 201, 214, 241, 244, 290, 314, 368, 387, 416, 452, 462, 465, 468, 490, 492, 543, 616, 653, 764, 771], "q = (1/2, 1/2, 1/2)": [30, 38, 66, 68, 80, 89, 127, 136, 153, 166, 174, 189, 201, 209, 221, 241, 260, 297, 324, 363, 373, 409, 453, 459, 462, 465, 477, 509, 542, 638, 653, 771, 782]}, "dispersion_cm-1": {"(ζ, 0, 0)": {"ζ = 0": [-104, -65, -33, 0, 0, 0, 83, 85, 87, 155, 164, 187, 197, 199, 212, 232, 259, 260, 327, 362, 393, 421, 442, 465, 468, 487, 497, 509, 522, 634, 674, 717, 801], "ζ = 1/2*": [-110, -64, -27, 17, 37, 52, 84, 86, 113, 155, 165, 182, 195, 200, 213, 217, 254, 263, 327, 362, 396, 418, 443, 458, 471, 487, 506, 512, 522, 633, 674, 717, 800], "ζ = 1": [-115, -56, 27, 27, 63, 69, 71, 83, 150, 154, 166, 179, 185, 196, 206, 212, 250, 264, 326, 361, 398, 417, 443, 454, 472, 487, 510, 516, 523, 632, 674, 718, 800]}, "(0, ζ, 0)": {"ζ = 0": [-65, -33, 0, 0, 0, 72, 83, 85, 155, 164, 181, 187, 196, 199, 213, 232, 260, 260, 326, 362, 393, 421, 449, 455, 465, 468, 487, 509, 512, 613, 674, 752, 795], "ζ = 1/2*": [-22, 33, 50, 71, 74, 77, 81, 146, 170, 174, 179, 182, 198, 202, 215, 238, 250, 291, 314, 367, 387, 416, 457, 462, 463, 468, 487, 490, 543, 616, 653, 764, 770], "ζ = 1": [-115, -56, 27, 27, 63, 69, 71, 83, 150, 154, 166, 179, 185, 196, 206, 212, 250, 264, 326, 361, 398, 417, 443, 454, 472, 487, 510, 516, 523, 632, 674, 718, 800]}, "(0, 0, ζ)": {"ζ = 0": [-104, -65, -33, 0, 0, 0, 72, 83, 85, 155, 164, 187, 198, 212, 232, 259, 260, 305, 329, 362, 393, 421, 442, 450, 465, 470, 487, 509, 531, 646, 674, 717, 866], "ζ = 1/4*": [-104, -62, -40, 13, 21, 64, 68, 72, 101, 161, 164, 178, 204, 213, 231, 258, 265, 286, 332, 360, 387, 421, 442, 451, 465, 471, 486, 509, 533, 650, 675, 718, 866], "ζ = 1/2": [-104, -57, -44, 3, 33, 61, 62, 79, 128, 163, 166, 171, 213, 228, 228, 247, 258, 270, 338, 358, 379, 421, 441, 452, 465, 471, 485, 508, 535, 654, 675, 719, 867]}}, "density_of_states": {"bin_width_cm-1": 50, "percent_of_modes": [5, 12, 5, 13, 9, 6, 3, 6, 4, 14, 6, 0, 3, 3, 2, 3, 1, 0], "percent_imaginary": 4.5}, "mean_frequency_cm-1": null, "zero_point_energy_meV_per_atom": null, "vibrational_entropy_J_per_K_mol_atoms": null, "isochoric_heat_capacity_J_per_K_mol_atoms": null}, "ground_state": {"method": "r²SCAN+rVV10", "program": "our DFT code", "energy_above_hull_meV_per_atom": 82, "magnetic_order": "none"}, "notes_on_the_results": {"notes": ["There are imaginary modes at 5 of the 6 wavevectors that were calculated. The lowest calculated mode is 115i cm⁻¹ at the zone-boundary point q = (1, 0, 0). It has 60% of its kinetic energy on F and 40% on In, and moves the atoms mostly along b. F moves furthest. So the crystal would distort at 0 K, unless zero-point motion prevents it. Heat can make such a structure stable, which harmonic phonons can't show.", "The sums over the modes don't count as values, since they need every mode to be real. With every imaginary mode, which is 4.5% of all, taken as a real one of the same size, the sums over the zone give a mean frequency of 312 cm⁻¹, a zero-point energy of 58.0 meV per atom, and at 298 K an entropy of 25.9 and a heat capacity of 19.9 J/(K·mol of atoms). The lowest gap in the spectrum runs from 305 to 314 cm⁻¹."]}, "run_times": {"this_property": ["Our DFT code, r²SCAN+rVV10 single point (11 atoms, 192 k-points): 14 s on 4 vCPUs (AMD EPYC).", "Our DFT code, r²SCAN+rVV10 single point, 91 runs: from 6 s (11 atoms, 192 k-points) to 28 s (22 atoms, 96 k-points) on 16 vCPUs, summing to 23 min.", "Our DFT code, r²SCAN DFPT permittivity and Born charges with their ground state (11 atoms, 120 k-points, further k-points of its own for the field's response): 26 s on 16 vCPUs (AMD EPYC).", "phonopy, phonon spectrum and thermal properties from given force constants (11 atoms): 15 s on 4 vCPUs (Intel Xeon).", "phonopy, phonon density of states from given force constants (11 atoms): 7 s on 4 vCPUs (Intel Xeon).", "phonopy, phonon dispersion from given force constants (11 atoms): 1 s on 4 vCPUs (Intel Xeon).", "Together these used 6.2 vCPU-hours."]}}